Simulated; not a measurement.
{"formula": "Hf2Pt3Zn", "space_group": "P4mm", "property": "plasma frequency and Fermi velocity", "method": {"name": "r²SCAN", "program": "The DFT code and BoltzTraP2 26.3.1", "known_error": "In our tests on 28 metals, its plasma frequencies missed the measured ones by 13% in the median and were mostly too high, most of all in the magnets Fe and FeSn, at 1.7 and 2.6 times the measured."}, "notes": ["BoltzTraP2 interpolated the bands from 192 irreducible k-points. The sums over the Fermi surface are at 300 K, without spin–orbit coupling. The plasma frequency is Drude's, unscreened. All electrons are taken to have one mean free path λ, which isn't calculated. Correlations that make electrons heavier are left out."], "values": {"plasma_frequency_eV": 4.01, "rms_fermi_velocity_1e5_m_per_s": 5.93, "resistivity_times_mean_free_path_1e-16_ohm_m2": 18.9, "lowest_plasma_frequency_eV": 2.89, "highest_plasma_frequency_eV": 4.46, "resistivity_times_mean_free_path_along_best_axis_1e-16_ohm_m2": 15.2, "resistivity_times_mean_free_path_along_worst_axis_1e-16_ohm_m2": 36.0}, "structure": {"cell": {"a": 3.471, "c": 8.49}, "sites": [["Hf", "1a", 0, 0, 0], ["Hf", "1b", 0.5, 0.5, 0.481], ["Pt", "1a", 0, 0, 0.3328], ["Pt", "1a", 0, 0, 0.6718], ["Pt", "1b", 0.5, 0.5, 0.1337], ["Zn", "1b", 0.5, 0.5, 0.8114]], "relaxed_in": "r²SCAN", "starting_structure": "a calculated one from the Open Quantum Materials Database"}, "ground_state": {"method": "r²SCAN", "program": "dft", "energy_above_hull_meV_per_atom": 21, "magnetic_order": "none"}, "notes_on_the_results": {"notes": ["The plasma frequency is 4.46 eV in the ab plane and 2.89 along c, with a root mean square of 4.01. On their own k-mesh, these sums have 0.30 states per eV and atom at the Fermi level.", "The resistivity times λ is 15.2 × 10⁻¹⁶ Ω m² in the ab plane and 36.0 along c, with a harmonic mean of 18.9."]}, "run_times": {"this_property": ["r²SCAN single point with band energies, 3 runs (6 atoms, 432 k-points): from 18 s (bands at 84 k-points) to 48 s (bands at 320 k-points) on 4 vCPUs (AMD EPYC), summing to 92 s.", "BoltzTraP2, band interpolation and Boltzmann transport, 2 runs (6 atoms): 7 s (4 bands, 84 irreducible k-points) and 7 s (3 bands, 192 irreducible k-points) on 4 vCPUs (AMD EPYC).", "Together these used 7.1 vCPU-minutes."]}}